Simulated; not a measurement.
{"formula": "Co3Mn3V2O16", "space_group": "P1", "property": "orbital make-up of the electronic states", "method": {"name": "r²SCAN+U (U = 2.3 eV on Co, 1.7 eV on Mn and 1 eV on V), with Löwdin's projections of the states", "program": "our DFT code", "known_error": "In our tests on eleven compounds of Cr to Ni, VASP's U, which acts on other orbitals than our DFT code's, gave the d states 1 to 9 points more of the valence edge, in one made the lowest empty state another band's, and moved the d states' centre up by up to 0.4 eV and the anion's p down by up to 0.6 in the five where those were compared, while another choice of orbitals often changes a share by 10 to 60% of itself."}, "notes": ["Our DFT code projects the states on free atoms' orbitals, made orthogonal by Löwdin's method, and our own script averages over energy, so counts and shares are approximate.", "A shell's centre is the mean energy of the middle 80% of its filled states, over all its element's atoms, and its marks are the means around their 10% and 90% points. Its count includes its share of the bonds, so a formally empty shell has one too.", "What a shell has below the lowest energy that is counted, as in the 2s bands of N, O and F, is left out, so its count can be short.", "Energies are from the valence-band top, and states are counted down to −12 eV. A shell may have gaps between its marks, so its centre is a mean and needn't be a level. Weight in a distant band can pull a mark far out, and the centre too.", "The U lowers the filled states of the shell that it acts on and raises the empty ones, so these figures depend on its size.", "The shares of the highest filled and the lowest empty state are means over any states that are degenerate with them. Those within 0.3 eV can differ, since a flatter band nearby can outweigh that state.", "The rest of the states lies in shells that aren't named, such as most elements' outer s, or in no orbital, as between the atoms. Most metals' empty p shells aren't projected on, so their neighbours' counts and shares take in part of that weight.", "The remaining notes are on the crystal's structure and ground state.", "In our tests on oxides, the gap in r²SCAN with a U missed measured ones by 0.5 eV on average, and was about as often too wide as too narrow.", "r²SCAN+U can choose the wrong magnetic order, or give one to a crystal that really has none.", "With a U, an order of the d orbitals can distort a crystal far more than it really does."], "caution": "The crystal's structure or ground state is in some doubt; see the notes after the results.", "structure": {"cell": {"a": 5.62, "b": 5.638, "c": 8.711, "alpha": 88.95, "beta": 89.3, "gamma": 60.13}, "sites": [["Co", "1a", 0, 0, 0], ["Co", "1a", 0.1654, 0.6639, 0.4965], ["Co", "1a", 0.656, 0.1727, 0.4995], ["Mn", "1a", 0.4903, 0.9993, 0.9946], ["Mn", "1a", 0.6578, 0.6615, 0.4949], ["Mn", "1a", 0.9996, 0.4906, 0.9946], ["V", "1a", 0.1577, 0.1563, 0.7078], ["V", "1a", 0.4952, 0.4867, 0.2095], ["O", "1a", 0.1649, 0.1638, 0.109], ["O", "1a", 0.1757, 0.6567, 0.1155], ["O", "1a", 0.3085, 0.875, 0.8729], ["O", "1a", 0.3123, 0.3135, 0.8727], ["O", "1a", 0.343, 0.7964, 0.3737], ["O", "1a", 0.3474, 0.3568, 0.3747], ["O", "1a", 0.4803, 0.0037, 0.6149], ["O", "1a", 0.485, 0.5011, 0.6066], ["O", "1a", 0.6571, 0.6585, 0.1162], ["O", "1a", 0.658, 0.1718, 0.1172], ["O", "1a", 0.7854, 0.357, 0.3731], ["O", "1a", 0.8304, 0.8325, 0.8941], ["O", "1a", 0.832, 0.8343, 0.3967], ["O", "1a", 0.8715, 0.3119, 0.8733], ["O", "1a", 0.9961, 0.0053, 0.6156], ["O", "1a", 0.997, 0.4888, 0.6148]], "relaxed_in": "r²SCAN+U (U = 2.3 eV on Co, 1.7 eV on Mn and 1 eV on V)", "starting_structure": "a calculated one from the Alexandria database"}, "values": {"filled_shells": {"Co 3d": {"electrons_per_atom": 7.1, "centre_eV": -2.57, "lower_mark_eV": -5.6, "upper_mark_eV": -0.4}, "Mn 3d": {"electrons_per_atom": 4.8, "centre_eV": -3.95, "lower_mark_eV": -6.1, "upper_mark_eV": -1.3}, "V 3d": {"electrons_per_atom": 2.8, "centre_eV": -3.88, "lower_mark_eV": -5.8, "upper_mark_eV": -1.1}, "O 2p": {"electrons_per_atom": 4.8, "centre_eV": -3.17, "lower_mark_eV": -5.6, "upper_mark_eV": -0.8}}, "shares_within_0.3_eV_of_the_valence_band_top_percent": {"O 2p": 58, "Co 3d": 34, "Mn 3d": 4, "V 3d": 2, "the rest": 2}, "shares_within_0.3_eV_of_the_conduction_band_bottom_percent": {"Co 3d": 42, "O 2p": 31, "V 3d": 19, "Mn 3d": 5, "the rest": 3}, "shares_of_the_highest_filled_state_percent": {"O 2p": 65, "Co 3d": 25, "Mn 3d": 6, "V 3d": 2, "the rest": 1}, "shares_of_the_lowest_empty_state_percent": {"O 2p": 41, "Co 3d": 30, "V 3d": 21, "Mn 3d": 4, "the rest": 4}, "other_spins_edge_below_the_valence_band_top_eV": 0.13, "other_spins_edge_above_the_conduction_band_bottom_eV": 0.05, "top_and_bottom_have_opposite_spins": false}, "ground_state": {"method": "r²SCAN+U", "program": "our DFT code", "energy_above_hull_meV_per_atom": 97, "magnetic_order": "ferromagnetic", "kind_of_order_is_decided_in_this_method": false}, "notes_on_the_results": {"notes": ["The remaining notes are on the crystal's structure and ground state.", "The crystal's relaxation began in space group Cm with 24 atoms in the primitive cell, and didn't keep that symmetry.", "The magnetic order is undecided, since the lowest states are too close to rank with confidence.", "The electrons with a U may settle in several states, and this is the lowest that a search found in this cell."]}, "run_times": {"this_property": ["Our DFT code, r²SCAN+U single point with density of states (24 atoms, 75 k-points, 1,008-point k-mesh for the density of states, spin-polarised): 9.7 min on 16 vCPUs (AMD EPYC)."]}}